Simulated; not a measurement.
{"formula": "Ca4Ir6O19", "space_group": "I23", "property": "core-level shift in X-ray photoemission", "of": {"line": "Ca 2p", "reference": "calcium, in space group 225"}, "method": {"name": "r²SCAN without spin–orbit coupling, with a core electron lifted to the Fermi level on one atom in a supercell of 58 atoms, and the valence electrons relaxed (ΔSCF). Our own script subtracts the reference crystal's result", "program": "VASP 6.6.1 (and our DFT code for the ground state's spin–orbit coupling)", "known_error": "Our only tests on magnets were ten lines of Fe, Co, Ni, NiO, Co₃Sn₂S₂, CuBi₂O₄ and VN (to which r²SCAN gives moments), of which divalent Cu's lay 1.5 eV below the measured one, and the others from 0.7 below to 0.4 above, while in ionic oxides without moments most lines were about 1 eV too high."}, "notes": ["A positive shift is a higher binding energy than the reference's. The initial-state part is from the level's depth in the ground state, and the screening part is positive where the hole is screened less well than in the reference. Satellites, vibrations and surfaces are left out.", "The level's depth is from the crystal's own cell, and the screening part from two runs of the supercell with the same settings, with the hole and without. There the hole's atom is a species of its own, and the others may have softer PAW files.", "The reference was calculated at its measured structure.", "The remaining notes are on the crystal's structure and ground state.", "Without a U, r²SCAN can turn an insulating oxide or halide with moments into a metal.", "The magnetic orders were compared without spin–orbit coupling, which is strong on Ir, and can change which is lowest.", "r²SCAN can give a metal moments that are too large, or that the real one lacks, and can choose the wrong order."], "caution": "Some of these results are doubtful; see the notes after them.", "structure": {"cell": {"a": 9.075}, "sites": [["Ca", "8c", 0.1429, 0.1429, 0.1429], ["Ir", "12e", 0.1645, 0.5, 0], ["O", "2a", 0, 0, 0], ["O", "12d", 0.3574, 0, 0], ["O", "24f", 0.0052, 0.2862, 0.3263]], "relaxed_in": "r²SCAN", "starting_structure": "a calculated one from the Alexandria database"}, "values": {"binding_energy_from_the_fermi_level_eV": 345.15, "binding_energy_shift_eV": -1.05, "initial_state_part_eV": -3.06, "screening_part_eV": 2.0, "counted_from": "the Fermi level", "reference_counted_from": "the Fermi level"}, "ground_state": {"method": "r²SCAN", "program": "Our DFT code, and our DFT code for spin–orbit coupling, in r²SCAN's locally collinear form", "energy_above_hull_meV_per_atom": 36, "magnetic_order": "antiferromagnetic"}, "notes_on_the_results": {"notes": ["The spins were started in the crystal's antiferromagnetic order. The reference, calcium, is calculated with no moments allowed, so any shift includes what the moments themselves do.", "A magnetic oxide or halide that has no gap here may be a false metal, whose orbitals can rearrange throughout the supercell once the hole lowers the symmetry, and so make the hole too cheap. A cell of 116 atoms gives the same cost within 0.1 eV, which shows no sign of such a rearrangement. It doesn't tell whether the real crystal has a gap.", "The remaining notes are on the crystal's structure and ground state.", "Spin–orbit coupling takes the ground state's density of states at the Fermi level from 0.19 to 0.29 per eV per atom.", "By the formula's charges, its Ir has four 5d electrons, and in an octahedron spin–orbit coupling usually leaves such an ion with no moment (J = 0). So the real crystal may well have no moments on Ir, and no order of them. In our tests K₂OsBr₆ and Ba₂YIrO₆ kept their moments even with the coupling, though both are really non-magnetic (Warzanowski et al., doi:10.1103/PhysRevB.108.125120, 2023; and Hammerath et al., arXiv:1707.06027, 2017).", "Spin–orbit coupling takes the ground state's largest spin moment from 0.64 to 0.42 μB.", "The run with the coupling was started afresh, and also from larger moments. The starts ended within 0.1 meV per atom of each other, and the first is given.", "With spin–orbit coupling, Ir's spin density can point many ways within each atom, and r²SCAN has no unique form for that. The run with it takes the locally collinear form, which follows the spin's direction at each point. The gap and Ir's spin can depend strongly on that choice, and on the code. The projected form, which is our DFT code's default and takes only the spin along one axis, tends to give narrower gaps, and the multicollinear form wider ones. None is known to be the most accurate."]}, "run_times": {"this_property": ["VASP, r²SCAN ground state with its core levels, 2 runs: 11 s (1 atom, 17×17×17 k-mesh) and 52 min (58 atoms, 128 k-points, spin-polarised) on 16 vCPUs.", "VASP, r²SCAN ΔSCF core-level binding energy from a ground state and a core-hole run, 3 runs: from 11 min (58 atoms, 32 k-points, spin-polarised) to 43 min (116 atoms, 16 k-points, spin-polarised) on 16 vCPUs, summing to 70 min.", "Together these used 32 vCPU-hours.", "Its runs, timed or not, include those on its reference."]}}